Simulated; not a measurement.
{"formula": "Ni2PtGa", "space_group": "P4/mmm", "property": "optical response and colour of a metal", "method": {"name": "r²SCAN", "program": "dft", "known_error": "In our tests on 21 metals, its reflectance near 633 nm missed the measured one by 4 percentage points in the median, but by 19 to 28 in copper, TiN and AuAl₂, and in an earlier test by 38 in VN."}, "notes": ["The spectrum is that of independent particles, without local fields or spin–orbit coupling. The free electrons' damping isn't calculated, but taken as 0.1 eV. The transitions between bands are smeared by 0.1 eV, and their lifetimes, which would smooth peaks and dips, are left out.", "A reflectance is a flat surface's at normal incidence, and the colour is that of its mirror reflection in daylight. They and ε are means over polarisations. The film is free-standing and has that mean ε, and the sunlight is AM1.5G. The sphere is far smaller than the wavelength, and a value for a range is a mean over photon energy.", "These are the figures of the magnetic order that is given, and can change much with that order. The plasma energy and colour can be far off if the moments are false.", "The lowest plasmon is taken as the first energy at which ε₁ rises through zero with an ε₂ under 2, or under 5 if that zero is sharp. The strongest peak of energy loss can lie far higher. Over 8 eV ε₁ often grazes zero, so the plasmon can be many eV wide, and another zero could have counted. Its energy hasn't been tested against measurement.", "The remaining notes are on the crystal's structure and ground state.", "r²SCAN can give a metal moments that are too large, or that the real one lacks, and can choose the wrong order."], "values": {"unscreened_plasma_energy_of_free_electrons_eV": 4.09, "least_unscreened_plasma_energy_over_polarisations_eV": 3.62, "polarisation_of_plasmon_and_onset": "across c", "lowest_plasmon_eV": 17.43, "interband_onset_eV": null, "reflectance_percent": {"450 nm": 62, "550 nm": 65, "633 nm": 67, "650 nm": 67}, "permittivity_at_633_nm": {"ε1": -10, "ε2": 32}, "interband_ε2": {"0.5 eV": 31, "0.75 eV": 60, "1 eV": 52, "1.25 eV": 46, "1.5 eV": 43, "2 eV": 30, "3 eV": 12, "5 eV": 6.8}, "plasmonic_quality_−ε1/ε2_at_633_nm": 0.32, "colour_CIELAB": {"L*": 85, "a*": 0, "b*": 3, "C*": 3}, "sunlight_absorbed_by_an_opaque_piece_percent": 35, "daylight_through_a_10_nm_film_percent": 17, "width_of_hyperbolic_range_eV": 0.0, "absorption_of_a_small_sphere_in_water_um2_per_um3": {"400 to 700 nm": 14, "700 to 1350 nm": 3.1}, "mean_interband_ε2_from_800_to_2500_nm": 49}, "structure": {"cell": {"a": 3.662, "c": 3.727}, "sites": [["Ni", "2e", 0, 0.5, 0.5], ["Pt", "1a", 0, 0, 0], ["Ga", "1c", 0.5, 0.5, 0]], "relaxed_in": "r²SCAN", "starting_structure": "a calculated one from the Materials Project"}, "ground_state": {"method": "r²SCAN", "program": "dft", "energy_above_hull_meV_per_atom": 0, "magnetic_order": "ferromagnetic"}, "notes_on_the_results": {"notes": ["The free electrons' plasma energy is 4.09 eV (4.3 across c and 3.6 along c). The plasmon is given for light polarised across c, where the crystal conducts best. That polarisation's ε₁ first rises through zero at 0.50 eV, but with an ε₂ of 49 that is too damped to count as a plasmon. The lowest zero that is sharp, or has little loss, is the plasmon at 17.43 eV.", "Up to 8 eV, the mean ε₂ of the transitions between bands has a local peak of 60 at 0.8 eV. For light polarised across c, the ε₂ of the transitions between bands is already over 1 at 0.3 eV, the lowest energy that is looked at, so no onset is given. A clear window, in which it stays under 1 just above the plasmon, is looked for only where the plasmon lies under 5 eV.", "The absorption of a small sphere of it in water has no strong, clear peak between 0.5 and 5 eV, but rises to 68 μm² per μm³ by 5 eV. The sphere's plasmon needs ε₁ near −3.5 and a small ε₂.", "From 6.26 eV to 7.56 eV, ε₁ is negative for one polarisation and positive for another, and that is the widest of several such stretches. But to count as hyperbolic it has to be larger in size than ε₂ in both, and no such range is 0.05 eV wide. Within that stretch it comes nearest at 6.72 eV, where ε is −1.0 + 6.4i across c and 0.71 + 5.2i along c."]}, "run_times": {"this_property": ["r²SCAN single point with independent-particle optics (4 atoms, 4,056 k-points, 32 empty bands, k·p interpolation between the k-points, spin-polarised): 21 min on 4 vCPUs (AMD EPYC)."]}}